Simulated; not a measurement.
{"formula": "AgNb(AsO4)2", "space_group": "P-3m1", "property": "spin–orbit splittings at the band edges", "method": {"name": "r²SCAN with spin–orbit coupling", "program": "dft", "known_error": "In our tests on 11 semiconductors with no atom heavier than tellurium, r²SCAN's split-off energies were typically 5% under the measured ones (in Carrier and Wei, arXiv:cond-mat/0403409), while its gaps are usually too narrow, and its spin splittings have had only one test against measurement (Sakano et al., arXiv:1205.3005)."}, "notes": ["The bands, and so the gap, were made self-consistent with spin–orbit coupling, with no atom moved.", "The crystal has an inversion, which with time reversal keeps every level twofold, so no band's spins are split.", "The remaining notes are on the crystal's structure and ground state.", "r²SCAN puts Cu's and Ag's filled d levels too high, so such a compound's gap is typically 0.8 to 1.5 eV too narrow, and can close."], "values": {"r²SCAN_gap_without_the_coupling_eV": 2.75, "r²SCAN_gap_with_the_coupling_eV": 2.67, "valence_top_at": "L", "conduction_bottom_at": "A", "valence_spin_splitting_meV": 0, "valence_spin_splitting_coefficient_α_eV_Å": 0, "conduction_spin_splitting_meV": 0, "conduction_spin_splitting_coefficient_α_eV_Å": 0}, "structure": {"cell": {"a": 5.413, "c": 6.581}, "sites": [["Ag", "1a", 0, 0, 0], ["Nb", "1b", 0, 0, 0.5], ["As", "2d", "1/3", "2/3", 0.2162], ["O", "2d", "1/3", "2/3", 0.9692], ["O", "6i", 0.1675, 0.8325, 0.3223]], "relaxed_in": "r²SCAN", "starting_structure": "a calculated one from the Alexandria database"}, "ground_state": {"method": "r²SCAN", "program": "dft", "energy_above_hull_meV_per_atom": 74, "magnetic_order": "none"}, "notes_on_the_results": {"notes": ["Without the coupling, the valence edge at L has three levels within 117 meV. With it, the second pair of levels there lies 91 meV lower than the first, and the third 197 meV lower. The closest fit to one threefold level has a split-off energy of 127 meV. That doesn't count as a value, since without the coupling another level lies only 279 meV beyond them, and may be among those pairs.", "Without the coupling, the conduction edge isn't a threefold level that lies clear of the other bands, so it gets no split-off energy."]}, "run_times": {"this_property": ["r²SCAN+SOC single point with band energies (12 atoms, 72 k-points, with a search for the band edges over many further k-points): 8 s on 16 vCPUs (AMD EPYC)."]}}